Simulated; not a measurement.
{"formula": "K2NaH3", "space_group": "P-3m1", "property": "electric field gradients and quadrupole couplings", "method": {"name": "r²SCAN", "program": "dft", "known_error": "In our tests on 74 crystals, 83 quadrupole couplings of various elements lay typically 10% from the measured ones, and within 25% four times in five, though small ones can be far off."}, "notes": ["The gradients are for atoms at rest. Vzz is the tensor's principal value of largest size. A coupling is the size of eQVzz/h, for the isotope's tabulated quadrupole moment Q (Stone, IAEA, INDC(NDS)-0833, 2021). A site's number counts its element's sites in the structure's order.", "Our tests had no ²H.", "The remaining notes are on the crystal's structure and ground state.", "The gap in r²SCAN is typically 20 to 30% too narrow, by our tests."], "values": {"sites": {"K": {"Vzz_1e21_V_per_m2": -1.22, "asymmetry": 0.0, "isotope": "39K", "quadrupole_coupling_size_MHz": 1.77, "highest_NQR_line_MHz": 0.887}, "Na": {"Vzz_1e21_V_per_m2": 0.54, "asymmetry": 0.0, "Vzz_axis": "along c", "isotope": "23Na", "quadrupole_coupling_size_MHz": 1.37, "highest_NQR_line_MHz": 0.685}, "H1": {"Vzz_1e21_V_per_m2": 0.024, "asymmetry": 0.0, "isotope": "2H", "quadrupole_coupling_size_MHz": 0.0016, "highest_NQR_line_MHz": 0.0012}, "H2": {"Vzz_1e21_V_per_m2": 0.0}}}, "structure": {"cell": {"a": 3.788, "c": 9.41}, "sites": [["K", "2d", "1/3", "2/3", 0.3217], ["Na", "1a", 0, 0, 0], ["H", "1b", 0, 0, 0.5], ["H", "2d", "1/3", "2/3", 0.8582]], "relaxed_in": "r²SCAN", "starting_structure": "a calculated one from the Open Quantum Materials Database"}, "ground_state": {"method": "r²SCAN", "program": "dft", "energy_above_hull_meV_per_atom": 31, "magnetic_order": "none"}, "notes_on_the_results": {"notes": ["At H2, Vzz is under 0.005 in size, and is counted as zero."]}, "run_times": {"this_property": ["r²SCAN single point with electric field gradients (6 atoms, 400 k-points): 4 s on 4 vCPUs (Intel Xeon)."]}}